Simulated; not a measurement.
{"material": "amorphous SiO₂/largely crystalline HfO₂ with an oxide layer of 50% Ac and 50% Sn", "family": "dipole layers between amorphous silica and largely crystalline hafnia", "design": {"dopant": "Ac", "codopant": "Sn", "share": 50}, "added_cations_1e14_per_cm2": {"Ac": 3.63, "Sn": 3.63}, "method": "Learned potentials made this structure. NEP89 quenched the two films, and PET-MAD relaxed them, and then, with every mass set to 25 u, melted the middle of the stack at 5000 K, held it at 3200 K for 4.5 ps, cooled it to 1400 K in 9 ps and then to 100 K, and relaxed it. r²SCAN at 500 eV (PAW, Γ point, dipole correction) then relaxed it for up to 12 steps, towards 0.12 eV/Å. Atoms tagged 0 stayed where the potentials put them, and those tagged 2 moved as one body. The undoped stacks' and crystalline oxides' values were calculated beforehand in the DFT code, with the same PAW files. A threshold shift is the vacuum step of a blank, which is the same stack with a layer of HfO₂, less this stack's.", "check_against_measurements": "This method missed its check: for six elements, differences between mean shifts were 0.32 V off, where 0.25 was allowed and predicting no change gives 0.44. That supports a large change's direction, and not its size. The other quantities are unchecked. No measured shift was compared for Ac. No measured shift was compared for Sn.", "limits": "There is no silicon channel, gate metal or fixed charge, and the layer was put at the interface by hand. The potentials have no explicit long-range electrostatics. PET-MAD's energies favour large dipoles more than r²SCAN's do, so it probably exaggerates differences between layers. The slab's free faces can set its gap. The melt's height is fixed by an assumed volume for each oxide, which the added thickness mostly repeats.", "note": "This is one small glass. Its step scatters from glass to glass by 0.6 to 1.2 V, depending on the layer, so only the mean of many is a prediction. A state's shares are as the DFT code divides it among the atoms, and another division would give other shares.", "zero_of_the_shifts": "The blank only adds HfO₂ to HfO₂, which should shift nothing, yet its vacuum step lies 0.26 ± 0.05 V from that of the stack with no layer, for an unknown cause. So the zero of these shifts is unsure by about that much, and those from the blank were mostly more negative than the measured ones.", "threshold_shift_of_all_cells_V": {"mean": -0.503, "standard_error": 0.077, "cells": 111, "mean_from_the_stack_with_no_layer": -0.244}, "r2SCAN": {"vacuum_step_hafnia_less_silica_eV": -1.969, "slab_gap_eV": 2.41, "highest_filled_state_shares": {"Si": 0.03, "O": 0.95, "Hf": 0.0, "Sn": 0.0, "Ac": 0.02}, "lowest_empty_state_shares": {"Si": 0.01, "O": 0.59, "Hf": 0.06, "Sn": 0.33, "Ac": 0.01}, "threshold_shift_V": 1.118, "largest_force_left_eV_per_angstrom": 1.801, "dopants": {"Ac": {"effective_coordination_number": 5.9, "oxygen_bond_angstrom": 2.555, "share_of_its_oxygens_on_Si": 0.45, "share_of_its_oxygens_on_Hf": 0.64}, "Sn": {"effective_coordination_number": 5.04, "oxygen_bond_angstrom": 2.054, "share_of_its_oxygens_on_Si": 0.29, "share_of_its_oxygens_on_Hf": 0.76}}, "Si_O_Si_bridges": 40, "oxygens_on_one_Si": 16, "O_O_bonds": 0}, "structure_from_the_learned_potentials": {"cell_angstrom": [10.5, 10.5, 30.0], "elements": "Si O Si O O O O O O Si O O O O Si Si O Si O Si O O O O Si O Si Si O O Si O O Si Si Si O O O Si O Si O O O Si Si Si Si O O O O O O O O O O O Si Si O O Si O O Si O O O O O O O Hf Hf O O Hf O O O Hf O O Hf O Hf O O Hf O Hf O O Hf Hf O O Hf O O Hf O O O O Hf Hf Hf O O O O O Hf O Hf O O O O O O O O Hf Hf O O O Hf Hf Hf O O O O O O Hf Hf O Sn Sn O O O O Ac O Sn O O O O Ac O Sn O Ac O O Ac O", "tags": "0001010000110101000111100111100111110110010100100001100100011101111000111121211111212121212121111122121121212222111221222221121112212212122212221111111111111111111111", "positions_angstrom": [[9.522, 5.212, 6.614], [1.116, 10.161, 7.824], [8.882, 2.516, 6.607], [2.75, 7.564, 12.158], [2.77, 6.05, 5.781], [6.651, 0.658, 19.161], [8.828, 3.955, 5.83], [6.67, 3.954, 9.18], [2.35, 8.626, 5.899], [1.227, 9.735, 6.234], [0.272, 8.373, 12.913], [8.124, 2.858, 12.667], [7.623, 1.512, 6.34], [4.528, 8.292, 10.25], [9.323, 7.994, 6.553], [3.265, 4.552, 9.375], [2.025, 3.406, 5.519], [4.542, 7.228, 9.064], [2.175, 1.933, 7.569], [3.777, 0.872, 11.121], [8.686, 1.528, 10.657], [0.218, 1.296, 9.342], [2.9, 0.619, 9.733], [5.944, 7.46, 8.246], [6.15, 8.318, 6.866], [2.745, 1.604, 12.116], [6.731, 5.676, 17.106], [9.853, 8.004, 9.697], [5.259, 1.588, 10.877], [8.635, 5.38, 7.981], [1.447, 2.0, 6.112], [4.027, 9.977, 11.987], [6.927, 2.943, 15.011], [3.654, 8.847, 15.596], [9.165, 2.896, 11.443], [1.35, 4.435, 11.808], [1.71, 0.561, 5.391], [4.167, 3.259, 9.585], [5.205, 7.534, 12.766], [3.375, 7.465, 6.349], [9.518, 6.581, 5.771], [7.548, 3.875, 13.827], [7.717, 8.217, 6.446], [4.228, 5.802, 9.753], [3.365, 7.484, 7.975], [2.111, 4.739, 6.495], [1.14, 7.472, 11.891], [8.258, 4.146, 8.956], [6.875, 0.624, 7.506], [3.033, 4.495, 7.79], [9.944, 7.774, 8.059], [8.78, 4.839, 14.178], [0.205, 3.233, 11.928], [5.924, 9.937, 6.958], [8.842, 2.826, 8.205], [9.603, 9.564, 10.108], [4.935, 7.755, 5.894], [0.576, 4.932, 6.993], [10.242, 9.147, 5.865], [0.866, 7.762, 10.315], [9.258, 0.502, 9.521], [5.629, 2.63, 9.602], [5.98, 1.523, 8.498], [8.782, 7.126, 10.477], [4.191, 8.347, 11.84], [8.904, 4.175, 10.437], [5.186, 9.264, 15.218], [1.67, 0.915, 8.722], [10.326, 1.927, 6.235], [8.086, 10.448, 8.351], [1.913, 4.471, 10.249], [0.602, 5.902, 12.103], [4.942, 3.581, 20.793], [8.876, 8.845, 19.609], [1.429, 4.676, 24.604], [10.273, 8.952, 14.977], [8.434, 6.121, 23.074], [1.478, 8.675, 19.58], [0.324, 0.633, 14.556], [10.252, 7.494, 20.308], [5.049, 1.689, 17.16], [1.452, 1.535, 20.942], [6.677, 2.285, 22.598], [10.056, 2.103, 20.395], [1.423, 2.232, 24.541], [10.253, 3.568, 19.051], [3.178, 3.528, 24.18], [1.435, 6.463, 20.982], [6.679, 3.535, 24.185], [8.761, 9.582, 16.477], [4.932, 9.926, 24.601], [3.355, 2.202, 20.465], [10.176, 7.528, 22.583], [3.117, 7.51, 20.321], [8.402, 0.977, 20.954], [8.354, 1.695, 17.243], [8.415, 10.381, 18.287], [4.815, 4.898, 19.268], [6.682, 10.255, 22.787], [8.435, 9.933, 24.598], [6.688, 2.245, 20.53], [3.182, 4.999, 22.789], [6.553, 6.195, 18.662], [8.709, 4.795, 19.25], [10.179, 10.254, 22.777], [8.394, 3.469, 20.747], [3.177, 2.278, 22.593], [6.54, 9.204, 17.706], [4.932, 0.869, 23.078], [10.182, 8.782, 24.167], [1.43, 0.866, 23.066], [10.171, 2.282, 22.587], [2.482, 4.331, 16.216], [3.346, 3.485, 18.843], [8.568, 6.288, 20.851], [8.43, 2.24, 24.55], [4.932, 6.117, 23.077], [10.069, 6.302, 18.752], [3.184, 8.78, 24.171], [6.692, 7.533, 22.592], [3.186, 7.526, 22.588], [3.184, 10.251, 22.78], [4.926, 4.678, 24.609], [3.233, 1.96, 14.999], [4.463, 8.946, 19.732], [1.432, 7.485, 24.536], [4.922, 1.048, 20.987], [2.224, 0.825, 13.869], [7.003, 8.719, 15.718], [8.442, 7.489, 24.549], [6.681, 5.006, 22.795], [5.443, 4.649, 16.942], [8.43, 0.873, 23.072], [1.431, 6.112, 23.07], [3.066, 2.617, 16.886], [4.925, 2.235, 24.554], [10.255, 0.573, 18.954], [4.937, 7.486, 24.547], [8.431, 4.683, 24.605], [10.181, 5.0, 22.784], [4.844, 6.33, 20.878], [6.687, 8.783, 24.177], [10.178, 3.529, 24.176], [1.433, 9.926, 24.591], [1.506, 10.23, 18.162], [6.728, 2.84, 16.957], [6.387, 4.85, 13.218], [10.466, 7.062, 15.277], [8.056, 4.718, 17.196], [8.304, 8.659, 14.2], [1.37, 6.308, 16.953], [1.382, 1.531, 17.071], [10.187, 2.293, 15.911], [6.754, 6.777, 15.954], [2.575, 4.393, 12.82], [3.38, 7.254, 15.624], [0.828, 8.983, 16.796], [8.502, 6.69, 12.766], [3.444, 9.54, 17.105], [4.907, 10.385, 18.296], [3.141, 0.81, 18.913], [4.22, 5.553, 13.964], [2.627, 9.519, 14.537], [6.625, 3.503, 18.913], [6.668, 8.092, 20.24], [3.339, 6.279, 18.792]]}, "structure_after_r2SCAN": {"cell_angstrom": [10.5, 10.5, 30.0], "elements": "Si O Si O O O O O O Si O O O O Si Si O Si O Si O O O O Si O Si Si O O Si O O Si Si Si O O O Si O Si O O O Si Si Si Si O O O O O O O O O O O Si Si O O Si O O Si O O O O O O O Hf Hf O O Hf O O O Hf O O Hf O Hf O O Hf O Hf O O Hf Hf O O Hf O O Hf O O O O Hf Hf Hf O O O O O Hf O Hf O O O O O O O O Hf Hf O O O Hf Hf Hf O O O O O O Hf Hf O Sn Sn O O O O Ac O Sn O O O O Ac O Sn O Ac O O Ac O", "tags": "0001010000110101000111100111100111110110010100100001100100011101111000111121211111212121212121111122121121212222111221222221121112212212122212221111111111111111111111", "positions_angstrom": [[9.522, 5.212, 6.614], [1.116, 10.161, 7.824], [8.882, 2.516, 6.607], [2.761, 7.641, 12.123], [2.77, 6.05, 5.781], [6.569, 1.415, 18.749], [8.828, 3.955, 5.83], [6.67, 3.954, 9.18], [2.35, 8.626, 5.899], [1.227, 9.735, 6.234], [0.321, 8.562, 12.798], [8.046, 2.992, 12.534], [7.623, 1.512, 6.34], [4.545, 8.297, 10.232], [9.323, 7.994, 6.553], [3.279, 4.563, 9.368], [2.025, 3.406, 5.519], [4.542, 7.228, 9.064], [2.175, 1.933, 7.569], [3.836, 0.914, 11.073], [8.695, 1.529, 10.651], [0.224, 1.331, 9.335], [2.915, 0.621, 9.72], [5.944, 7.46, 8.246], [6.15, 8.318, 6.866], [2.867, 1.823, 11.966], [6.676, 6.401, 16.7], [9.88, 8.025, 9.69], [5.327, 1.633, 10.868], [8.635, 5.38, 7.981], [1.447, 2.0, 6.112], [4.098, 10.037, 11.908], [6.802, 2.844, 14.84], [3.447, 9.677, 15.16], [9.163, 2.919, 11.374], [1.282, 4.53, 11.803], [1.71, 0.561, 5.391], [4.161, 3.259, 9.577], [5.191, 7.622, 12.773], [3.375, 7.465, 6.349], [9.518, 6.581, 5.771], [7.611, 3.846, 13.839], [7.717, 8.217, 6.446], [4.261, 5.796, 9.748], [3.365, 7.484, 7.975], [2.111, 4.739, 6.495], [1.153, 7.581, 11.83], [8.258, 4.146, 8.956], [6.875, 0.624, 7.506], [3.033, 4.495, 7.79], [9.944, 7.774, 8.059], [9.06, 4.249, 14.543], [0.194, 3.267, 11.902], [5.924, 9.937, 6.958], [8.842, 2.826, 8.205], [9.654, 9.593, 10.076], [4.935, 7.755, 5.894], [0.576, 4.932, 6.993], [10.242, 9.147, 5.865], [0.925, 7.793, 10.248], [9.268, 0.514, 9.491], [5.636, 2.646, 9.58], [5.98, 1.523, 8.498], [8.89, 7.201, 10.636], [4.218, 8.43, 11.803], [8.956, 4.206, 10.396], [5.011, 10.017, 14.818], [1.67, 0.915, 8.722], [10.326, 1.927, 6.235], [8.086, 10.448, 8.351], [1.952, 4.572, 10.301], [0.595, 6.02, 12.142], [4.836, 4.303, 20.491], [8.768, 9.532, 19.173], [1.316, 5.395, 24.231], [10.141, 9.488, 14.592], [8.321, 6.84, 22.701], [1.354, 9.356, 19.173], [0.001, 1.446, 14.264], [10.14, 8.197, 19.959], [4.879, 2.469, 17.05], [1.34, 2.206, 20.582], [6.564, 3.004, 22.225], [9.959, 2.79, 20.035], [1.309, 2.951, 24.168], [10.224, 4.271, 18.729], [3.064, 4.247, 23.807], [1.325, 7.188, 20.614], [6.566, 4.254, 23.811], [8.603, 10.503, 16.033], [4.819, 10.645, 24.227], [3.232, 2.924, 20.123], [10.062, 8.247, 22.21], [2.991, 8.242, 19.971], [8.298, 1.677, 20.566], [8.373, 2.53, 17.025], [8.284, 11.075, 17.945], [4.701, 5.644, 18.996], [6.569, 10.974, 22.414], [8.322, 10.652, 24.225], [6.576, 2.977, 20.163], [3.069, 5.718, 22.415], [6.318, 6.907, 18.224], [8.682, 5.499, 18.876], [10.065, 10.973, 22.404], [8.287, 4.159, 20.342], [3.064, 2.997, 22.22], [6.41, 9.957, 17.305], [4.819, 1.588, 22.705], [10.069, 9.501, 23.793], [1.316, 1.585, 22.693], [10.057, 3.001, 22.214], [2.583, 5.138, 15.939], [3.21, 4.265, 18.573], [8.45, 7.001, 20.46], [8.317, 2.959, 24.177], [4.819, 6.836, 22.704], [10.016, 6.997, 18.417], [3.07, 9.499, 23.798], [6.579, 8.252, 22.219], [3.072, 8.245, 22.215], [3.071, 10.97, 22.407], [4.813, 5.397, 24.235], [3.379, 2.651, 14.916], [4.316, 9.707, 19.373], [1.318, 8.204, 24.163], [4.799, 1.76, 20.574], [2.044, 1.937, 13.716], [6.848, 9.522, 15.292], [8.328, 8.208, 24.176], [6.568, 5.725, 22.422], [5.478, 5.314, 16.3], [8.316, 1.592, 22.699], [1.318, 6.831, 22.697], [2.895, 3.364, 16.667], [4.812, 2.954, 24.181], [10.179, 1.262, 18.53], [4.824, 8.205, 24.174], [8.318, 5.402, 24.232], [10.067, 5.718, 22.411], [4.728, 7.064, 20.528], [6.574, 9.502, 23.803], [10.064, 4.248, 23.803], [1.32, 10.645, 24.218], [1.389, 10.885, 17.78], [6.576, 3.517, 16.692], [6.755, 5.168, 13.529], [9.935, 7.623, 15.154], [7.995, 5.458, 16.876], [8.21, 9.308, 13.817], [1.324, 7.099, 16.655], [1.088, 2.428, 16.551], [9.789, 2.56, 15.64], [6.784, 7.56, 15.602], [2.339, 4.313, 12.971], [3.138, 8.082, 15.151], [0.674, 9.685, 16.395], [8.433, 6.982, 12.914], [3.295, 10.27, 16.746], [4.762, 11.107, 17.945], [2.902, 1.6, 18.463], [4.094, 5.789, 14.072], [2.391, 10.538, 14.249], [6.45, 4.276, 18.561], [6.546, 8.78, 19.856], [3.238, 7.019, 18.447]]}, "run_times": ["melt and quench of 2 cells with the learned potential PET-MAD, 64 runs (166 atoms): 2,729 to 7,114 s each on 4 vCPUs (AMD EPYC, Intel Xeon).", "r²SCAN relaxation, 127 runs (166 atoms): 375 to 3,554 s each on 16 vCPUs (AMD EPYC, Intel Xeon).", "HSE06 single point, 3 runs (166 atoms): 745 to 1,917 s each on 16 vCPUs (AMD EPYC, Intel Xeon)."]}